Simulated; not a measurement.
{"property": "adsorption energy beyond DFT", "adsorbate": "OH", "adsorbate_name": "hydroxyl radical", "adsorbate_formula": "HO", "surface": "bare W(110)", "series": ["Adsorption of OHx on bare W(110), changing the number of H", "Adsorption of the radicals CH3, NH2, OH and F on bare W(110), changing the element", "Adsorption of OH on the close-packed faces of bare metals, changing the metal", "Adsorption of OH on the metals, nitrides and oxides that meet in selective deposition, changing the surface"], "definition": "The energy of the slab with one adsorbate, less those of the relaxed clean slab and the free adsorbate, so that a negative one means binding. It has no zero-point, thermal or spin–orbit term.", "slab": "The slab was cut from the bulk crystal, with 4 atomic layers. The lowest 2 are held at the bulk's places. Its cell has 64 W, and one adsorbate on one side, which is 0.88 per nm².", "structures": "A value beyond DFT is from single points on r²SCAN+rVV10's lattice and structures, and not at its own minimum. The structure with the adsorbate is the lowest found in which it stays whole, from poses that learned potentials proposed. Its O is bonded to 3 W of the surface, in a hollow with no atom of the next layer beneath it.", "methods": {"RPA": "Exact exchange and the RPA's correlation on PBEsol's orbitals, with PAW, cutoffs of 570 eV for the orbitals and 200 eV for the response, and the DFT code's own corrections for that cutoff and for the mesh. It takes the whole slab, without spin, in a cell 22 Å high, with a shifted 2×2 mesh, and the free adsorbate in a box, spin-polarised, with 1 unpaired electron. The slab has Fermi–Dirac smearing of 0.1 eV.", "the functionals": "Plane-wave PAW DFT, with a dipole correction and Gaussian smearing of 0.2 eV, extrapolated to none. r²SCAN+rVV10 relaxed the slabs at a cutoff of 570 eV with a Γ-centred 3×3 mesh. rev-vdW-DF2, vdW-DF2 and RPBE each relaxed the lowest structure and its references again, with no search of its own (so a looser form may be lower in it) and with the slab scaled to its own lattice, at 510 eV (570 for vdW-DF2). The free adsorbate is in a box, at Γ with 0.01 eV of smearing. The DFT code's cutoffs are the middle of a smooth edge, and its single points have its search for lower electronic states. The slab's runs have no spin, and that with the adsorbate was tested for a magnetic state."}, "known_errors": {"beyond DFT": "This sort of face and adsorbate is unchecked against measurements. Against 14 measured energies of H, O, I, CH₃, CO and NO on late transition metals, RPA erred by 0.12 eV (6%) on average, which met our marks; r²SCAN+rVV10 erred by 0.54 eV (27%) in the same cases. In tests of convergence alone, a finer mesh or a higher response cutoff moved the RPA by 0.01 eV (1%) on average.", "the functionals": "Against 21 measured energies of atoms, CH₃, CO and NO on late transition metals, most at a higher coverage than ours, r²SCAN+rVV10 failed our check. It missed them by 0.55 eV on average (23% of their mean), always binding too strongly, and changes between like cases by 0.14 eV (38%). The other methods' errors in the energies were 20% in rev-vdW-DF2, 8% in vdW-DF2 and 8% in RPBE. For CO and NO alone r²SCAN+rVV10's error was 51%, and it put CO on another site on 4 of 5 metals where it is measured on top. Against the RPA on its own structures, on Cu, Ru, Mo and TiN, r²SCAN+rVV10 bound molecules more strongly by 0.42 eV on average (44%, in 38 cases), and atoms and radicals by 0.45 eV (12%, in 17). rev-vdW-DF2 did so by 21% and 13%. In 70 random cases, two searches that were at least as thorough as this one differed by over 0.05 eV in five (by up to 1.2 eV, or about 50%), and in a sixth only one of them found a minimum with the molecule whole. So a lower structure is missed in a few per cent or more. In 25 cases, 1.3 to 2 times the area moved the energy by 0.02 eV on average (1%), and 0.19 at most. On ten metallic faces two more held layers moved CO's and O's energies by 0.06 eV on average (2%), and by 0.13 at most."}, "doubts": ["Some of these results are doubtful; see the notes after them."], "adsorption_energy_eV": {"RPA": -3.95, "r²SCAN+rVV10": -4.42, "rev-vdW-DF2": -4.4, "vdW-DF2": -3.94, "RPBE": -3.75}, "agreement": "All the methods agree on the sign.", "structure": {"about": "In Å, from the slab's nearest atom, with z along the outward normal.", "cell_ang": [[10.951, 0.0, 0.0], [-3.65, 10.325, 0.0], [0.0, 0.0, 24.0]], "adsorbate": ["O 1.31 -0.92 1.40", "H 1.24 -0.87 2.36"], "nearest_atoms_of_the_slab": ["W 0.00 0.00 0.00", "W 0.99 -2.65 0.02", "W 2.83 -0.04 0.02", "W 3.77 -2.67 -0.02", "W 1.88 -1.33 -2.16", "W -1.78 -2.63 -0.03", "W 1.89 2.55 -0.03", "W -0.85 -1.33 -2.17", "W 0.97 1.25 -2.17", "W -0.84 2.53 -0.02"]}, "notes_on_the_results": {"doubts": ["The RPA's value includes a correction of +0.16 eV for its mesh, which may be too coarse."]}, "run_times": ["the RPA on PBEsol's orbitals, in the DFT code, 2 runs (64 to 66 atoms): 197 to 202 s each on one H200.", "the RPA on PBEsol's orbitals, for the free adsorbate, in the DFT code (2 atoms): 11 s on one H200."]}